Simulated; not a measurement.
{"formula": "BiGaZrO5", "space_group": "C2/c", "property": "Seebeck coefficient against doping and temperature", "of": {"carriers": "electrons"}, "method": {"name": "Boltzmann equation at a constant relaxation time, on HSE06's bands with spin–orbit coupling, as our own script fitted them to its levels and r²SCAN's", "program": "The DFT code and BoltzTraP2 26.3.1", "known_error": "In our only tests with gaps over 1 eV in r²SCAN, on three oxides and TiCoSb, whose gaps reach 2.2 eV, it fell short of all 14 measured coefficients, typically by a third."}, "notes": ["BoltzTraP2 interpolated the bands from 348 k-points that symmetry leaves distinct, and misses further points near the edges by about 1 meV.", "Each mass is that of one parabolic band with as many electrons and the same conductivity or Seebeck coefficient.", "The values without an axis are for grains of all orientations side by side. In so low a symmetry the axes are the conductivity's principal ones, which are found anew at each doping and temperature.", "While one sign of carrier conducts, the coefficient depends on how the relaxation time changes with energy, and not on its length. The second set of values has scattering in proportion to the density of states, which in doped crystals missed measurements by more, nearly always falling short, and sometimes had the wrong sign.", "The highest power factor is sought among the dopings of 10¹⁷ to 10²¹ per cm³ that give the coefficient the carriers' own sign, and leave the Fermi level within 0.5 eV of the gap.", "Doping only moves the Fermi level in the static crystal's bands, which is crude at 10²¹ per cm³. Phonon drag and polarons are left out, and whether the crystal can be so doped or so heated isn't calculated.", "The remaining notes are on the crystal's structure and ground state.", "With spin–orbit coupling a gap in r²SCAN is usually too narrow, so it needn't be nearer the real one than the gap without."], "structure": {"cell": {"a": 6.82, "b": 9.336, "c": 7.478, "beta": 112.98}, "sites": [["Bi", "4e", 0, 0.3283, 0.25], ["Ga", "4e", 0, 0.6777, 0.25], ["Zr", "4a", 0, 0, 0], ["O", "4e", 0, 0.0904, 0.25], ["O", "8f", 0.1177, 0.2073, 0.6164], ["O", "8f", 0.1832, 0.4445, 0.9289]], "relaxed_in": "r²SCAN", "starting_structure": "a calculated one from the Alexandria database"}, "values": {"net_doping_per_cm3": [1e+18, 1e+19, 1e+20, 1e+21], "seebeck_coefficient_microvolt_per_K": {"300 K": [-604, -407, -218, -73], "600 K": [-696, -498, -302, -121], "900 K": [-738, -540, -342, -150]}, "seebeck_coefficient_with_scattering_by_density_of_states_microvolt_per_K": {"300 K": [-538, -342, -159, -53], "600 K": [-645, -447, -255, -100], "900 K": [-704, -506, -310, -135]}, "seebeck_coefficient_by_axis_microvolt_per_K": {"best conducting": {"300 K": [-613, -416, -227, -78], "600 K": [-705, -507, -311, -129], "900 K": [-748, -549, -352, -159]}, "second": {"300 K": [-577, -380, -190, -63], "600 K": [-658, -459, -263, -102], "900 K": [-718, -519, -321, -125]}, "third": {"300 K": [-600, -403, -214, -47], "600 K": [-683, -484, -288, -82], "900 K": [-696, -497, -300, -106]}}, "conductivity_over_relaxation_time_1e18_per_ohm_m_s": {"300 K": [0.022, 0.22, 2.1, 18], "600 K": [0.019, 0.19, 1.9, 17], "900 K": [0.017, 0.17, 1.7, 16]}, "conductivity_over_relaxation_time_by_axis_1e18_per_ohm_m_s": {"best conducting": {"300 K": [0.044, 0.44, 4.4, 41], "600 K": [0.042, 0.42, 4.1, 39], "900 K": [0.039, 0.39, 3.9, 37]}, "second": {"300 K": [0.012, 0.12, 1.1, 7.1], "600 K": [0.008, 0.08, 0.76, 6.2], "900 K": [0.0064, 0.064, 0.63, 5.3]}, "third": {"300 K": [0.0095, 0.094, 0.91, 6.2], "600 K": [0.0077, 0.077, 0.75, 5.2], "900 K": [0.006, 0.06, 0.58, 4.3]}}, "fermi_level_above_the_conduction_band_bottom_eV": {"300 K": [-0.12, -0.06, 0.01, 0.13], "600 K": [-0.29, -0.17, -0.05, 0.12], "900 K": [-0.49, -0.31, -0.13, 0.09]}, "conductivity_mass_in_electron_masses": {"300 K": [1.3, 1.3, 1.3, 1.6], "600 K": [1.5, 1.5, 1.5, 1.7], "900 K": [1.6, 1.6, 1.7, 1.8]}, "seebeck_mass_in_electron_masses": {"300 K": [2.4, 2.4, 2.4, 2.5], "600 K": [2.4, 2.4, 2.4, 2.3], "900 K": [2.2, 2.2, 2.2, 2.0]}, "highest_power_factor_over_relaxation_time_1e10_W_per_m_K2_s": {"300 K": 12, "600 K": 27, "900 K": 36}, "doping_at_that_power_factor_per_cm3": {"300 K": 3e+20, "600 K": 6e+20, "900 K": 7e+20}, "seebeck_coefficient_at_that_power_factor_microvolt_per_K": {"300 K": -138, "600 K": -163, "900 K": -175}, "gap_of_these_bands_eV": 2.74}, "ground_state": {"method": "r²SCAN", "program": "dft", "energy_above_hull_meV_per_atom": 95, "magnetic_order": "none"}, "notes_on_the_results": {"notes": ["The bands are r²SCAN's, corrected by a fit to HSE06's own levels at 40 k-points. Near the edges the fit misses a point that is left out of it by about 3 meV, on average.", "The bands have a gap of 2.74 eV, against a gap of 2.07 eV in r²SCAN with spin–orbit coupling.", "Within 0.3 eV of their bottom, the conduction bands have minima at a point near k = (0.24, 0.01, −0.28) (2 valleys). Here k is in the reciprocal axes of the conventional cell. Valleys with a barrier of under 15 meV between them count as one.", "The remaining notes are on the crystal's structure and ground state.", "Without spin–orbit coupling, a wide gap in r²SCAN of an oxide of Bi is typically within about 10% of the measured edge of absorption."]}, "run_times": {"this_property": ["r²SCAN+SOC single point with band energies, 7 runs (16 atoms, 45 k-points): from 16 s (bands at 12 k-points) to 49 s (bands at 109 k-points) on 16 vCPUs (Intel Xeon), summing to 3.7 min.", "Gaussian-process model of a hybrid's correction to the bands, 3 runs: 2 to 4 s each on 4 vCPUs (Intel Xeon), summing to 8 s.", "HSE06+SOC single point with band energies, 3 runs (16 atoms, 3×3×3 k-mesh, light settings): from 2.2 min (bands at 9 k-points) to 2.7 min (bands at 12 k-points) on 16 vCPUs (Intel Xeon), summing to 7.3 min.", "BoltzTraP2, band interpolation and Boltzmann transport (16 atoms, 8 bands, 348 irreducible k-points): 8 s on 4 vCPUs (Intel Xeon).", "BoltzTraP2, band interpolation and search for valleys (16 atoms, 8 bands, 348 irreducible k-points): 7 s on 4 vCPUs (Intel Xeon).", "Together these used 3.0 vCPU-hours."]}}